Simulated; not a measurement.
{"fragment": "CH2CH2I", "formula": "C2H4I", "covered_by": "(Cp)*, 3 in the cell, or 1.9 a nm²", "abbreviations": {"Cp": "cyclopentadienyl, C5H5"}, "face": "Ir(111)", "about": "Part of a network of reactions for the thermal atomic layer deposition of Ir on itself. The slab was cut from the crystal at rev-vdW-DF2's lattice (a = 3.859 Å), and is 11.1 Å thick, with its lowest 67% of atoms held. In rev-vdW-DF2's tests of this slab with Cl, CO and an adatom, a finer k-mesh than the energies' moved an energy of adsorption by up to 0.02 eV (1.0%), a wider cell (where the site was the same) by 0.05 eV (2.3%), and more held layers by 0.06 eV (2.9%), where the percentages are of those energies' mean size.", "method": "Plane-wave PAW DFT in our DFT code. rev-vdW-DF2 made the structures and vibrations, from starts that learned potentials proposed, and r²SCAN+rVV10, optB88-vdW and RPBE are single points on those structures. optB88-vdW is close kin to rev-vdW-DF2, so their agreement shows little. RPBE has no dispersion, so it binds large fragments too weakly, to the slab and to each other. A star marks what is adsorbed. Energies are electronic, with no zero-point energy unless they say so. PET-MAD ran with D3 dispersion. The slab is Ir150, with its lowest 100 atoms held, in a cell of 1.61 nm² by 27.5 Å, with a dipole correction. Its k-mesh is 2×2 shifted for structures and 3×3 shifted for energies, which are extrapolated from a Gaussian smearing of 0.2 eV. Each energy had a search for lower electronic states. rev-vdW-DF2's also tested for a magnet, and the other methods have spin only where it found one. In a bond or a structure the slab's atoms are marked (s) and the layer's (l), and z is from the slab's highest atom under the layer alone. Atoms count as bonded within 1.22 times the sum of their covalent radii plus 0.1 Å, and hollows of different stacking aren't told apart. Wavenumbers are with the slab held still, so by the reduced mass the stretch of a bond to one of its atoms is too low, by up to about half where that atom is much the lighter. The layer is held still too, so the stretch of a heavy atom's bond to one of its light atoms can be several times too low. The layer's copies are spectators, and whatever the equation names is added to them. Every structure has that same count, which stay whole on the slab but are arranged anew, and its energy is taken against the layer alone, as its own search arranged it, which needn't be the lowest way. What is added can squeeze the spectators into the rest of a small cell, which can cost more than on a wide face at this coverage. Only a metal atom that is added, bare or in a complex, may bond to spectators, and not if one of its ligands is their like. Any other bond to one counts as another species, and so as another step. Whether such a layer would form, or last at a process's temperature, isn't tested here.", "the_layer_alone_in_rev-vdW-DF2": {"copies_by_their_bonds": {"C to 1 Ir (×5)": 3}}, "known_errors": ["Against 9 binding energies of H, O and small molecules on Ru, Rh and Ir, derived from measurements, the mean absolute error was 0.33 eV (29% of the mean size) in rev-vdW-DF2, 0.49 (43%) in r²SCAN+rVV10, 0.33 (29%) in optB88-vdW and 0.29 (25%) in RPBE. In rev-vdW-DF2, all of them were too strong. RPBE's error is mostly that of NH₃ and two alkanes, which it binds too weakly or not at all. In rev-vdW-DF2, 7 differences between them of over 0.2 eV (0.61 on average) were 25% off, and 100% had the right sign. So rev-vdW-DF2 missed our pass mark (0.2 eV and 25%, with differences under 50% off and 85% right in sign). Trends between faces are barely tested. No measured case had a halogen, a precursor or a large ligand, or was on Mo or a compound.", "That check is of clean faces. Among spectators only two values were checked, water's binding among O on Ru and CO's barrier to burning among O on Rh (with 0.44 of a layer, against the measured 0.5), and the mean absolute error was 0.18 eV (20% of the mean size) in rev-vdW-DF2, 0.33 (37%) in r²SCAN+rVV10, 0.18 (21%) in optB88-vdW and 0.27 (30%) in RPBE. These are too few for a pass.", "A lower arrangement may exist. A fragment that is no step's reactant has seldom had such a start.", "Of 161 random states and tops on covered faces, a search twice as long from another seed found one lower by over 0.1 eV for 29 (18%), by 1.12 eV at most, and only a higher one for 25. It found one for 1 of the 2 that had none.", "In 14 random cases with no spin in the narrower cells, VASP's r²SCAN+rVV10 gave the saddles' heights over their two ends within 0.008 eV of this program's on average (1.0% of their mean size), and 0.04 eV at worst."], "search": "The learned potential PET-MAD relaxed 73 starts, and then 32 changes to the lowest. Some were set aside, as it broke up (13 starts); it bonded to a spectator (4 starts); a spectator broke up (1 start). Another learned potential relaxed the lowest again. DFT relaxed 4 of the proposed structures.", "reaction": "2 CH4(g) + HI(g) → CH2CH2I* + 2.5 H2(g)", "its_energy_eV": {"covered": {"rev-vdW-DF2": 0.65, "r²SCAN+rVV10": 0.59, "optB88-vdW": 0.6, "RPBE": 2.29, "range": "1.70 eV, 165% of their mean size (0.06 eV without RPBE)", "signs": "agree"}, "clean": {"rev-vdW-DF2": 0.41, "r²SCAN+rVV10": 0.33, "optB88-vdW": 0.4, "RPBE": 1.79}}, "rise_from_the_clean_face_eV": {"rev-vdW-DF2": 0.24, "r²SCAN+rVV10": 0.25, "optB88-vdW": 0.21, "RPBE": 0.5, "range": "0.29 eV, 97% of their mean size (0.04 eV without RPBE)", "signs": "agree"}, "in_rev-vdW-DF2": {"bonded": "C to 1 Ir; I to 1 Ir", "bonded_on_the_clean_face": "C to 1 Ir; I to 1 Ir", "bonds_to_the_slab_Å": {"C1–Ir(s)": [2.13], "I7–Ir(s)": [2.66]}, "own_bonds_Å": {"C1–H2": 1.1, "C1–H3": 1.11, "C1–C4": 1.5, "C4–H5": 1.1, "C4–H6": 1.1, "C4–I7": 2.22}, "bader_charge_e": -0.0, "bader_charges_e": {"C1": -0.1, "H2": -0.01, "H3": 0.01, "C4": -0.12, "H5": 0.02, "H6": 0.05, "I7": 0.15}, "work_function_eV": {"the_layer_alone": 4.04, "with_it": 3.83}, "wavenumbers_cm-1": "30 59 102 110 211 296 410 467 658 798 979 998 1032 1125 1202 1362 1382 2874 2933 2943 3005", "to_the_nearest_spectators_Å": ["H2–H(l) 2.37", "I7–H(l) 3.38", "I7–H(l) 3.80"], "structure_Å": "C1 0.00 0.00 2.09; H2 -0.95 -0.44 2.43; H3 -0.05 1.08 2.31; C4 1.14 -0.54 2.90; H5 0.99 -0.50 3.99; H6 2.13 -0.14 2.61; I7 1.40 -2.71 2.52; Ir(s) 0.10 -0.13 -0.04; Ir(s) 1.48 -2.52 -0.14; H(l) -2.89 -1.80 2.49; H(l) 4.39 -4.29 2.48; H(l) -0.45 -6.03 2.40"}, "notes": ["Some of the clean face's values are from a cell of another width."], "run_times": ["a search for a fragment's layers with the learned potential PET-MAD (230 atoms): 4,885 s on 16 vCPUs (AMD EPYC).", "anneals by molecular dynamics, and relaxations with a learned potential, and not DFT (180 atoms): 146 s on one shared H100.", "relaxations with a learned potential, and not DFT, 2 runs (180 to 187 atoms): 1 s each on one shared H100.", "rev-vdW-DF2 relaxation of a slab in our DFT code, 8 runs (180 to 187 atoms): 191 to 403 s each on 16 vCPUs (AMD EPYC, Intel Xeon).", "a run of our DFT code that needed more memory, 4 runs (180 to 187 atoms): 268 to 949 s each on 16 vCPUs (AMD EPYC, Intel Xeon).", "rev-vdW-DF2 single point on a slab in our DFT code, with a search for lower electronic states, 4 runs (180 to 187 atoms): 744 to 957 s each on 32 vCPUs (AMD EPYC, Intel Xeon).", "a search for a fragment's poses with the learned potential PET-MAD (157 atoms): 565 s on 16 vCPUs (AMD EPYC).", "a search for a fragment's poses among spectators with the learned potential PET-MAD (187 atoms): 700 s on 16 vCPUs (Intel Xeon).", "r²SCAN+rVV10 single point on a slab in our DFT code, with a search for lower electronic states, 2 runs (180 to 187 atoms): 1,218 to 2,122 s each on 16 vCPUs (Intel Xeon).", "optB88-vdW single point on a slab in our DFT code, with a search for lower electronic states, 2 runs (180 to 187 atoms): 203 to 444 s each on 16 vCPUs (AMD EPYC, Intel Xeon).", "RPBE single point on a slab in our DFT code, with a search for lower electronic states, 2 runs (180 to 187 atoms): 208 to 559 s each on 16 vCPUs (AMD EPYC, Intel Xeon).", "rev-vdW-DF2 single point on a slab in our DFT code, with a search for lower electronic states (180 atoms): 213 s on 16 vCPUs (Intel Xeon).", "rev-vdW-DF2 force constants of an adsorbate by finite differences in our DFT code, 2 runs (187 atoms): 848 to 2,233 s each on 16 vCPUs (AMD EPYC, Intel Xeon)."]}